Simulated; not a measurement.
{"formula": "Sr2AgZn4In3", "space_group": "P-4m2", "property": "Bader charges", "method": {"name": "r²SCAN, with Bader's analysis of the density", "program": "our DFT code", "known_error": "In our tests on over 100 crystals, our DFT code's and VASP's mean charges of an element differed by 0.01 e in the median, and by about 0.3 e at most, in perchlorates, where our DFT code's match a calculation with all the electrons."}, "notes": ["Sites are numbered by element in the order of the structure's list, and are given only where an element's atoms differ by 0.05 e or more.", "A Bader charge is not an oxidation state: in a salt it's usually smaller, and in an alloy it also counts how the atoms share the space.", "Our own script averages the atoms' charges, and gives any maximum of the density on a bond between two like atoms of a non-metal or metalloid to those atoms.", "Electrons between the atoms, as in an electride, count as an atom's unless the density has a maximum there."], "values": {"mean_charges_e": {"Sr": 1.39, "Ag": -0.52, "Zn": -0.27, "In": -0.39}, "charges_of_unlike_sites_e": {"Zn1": -0.24, "Zn2": -0.23, "Zn3": -0.31, "In1": -0.22, "In2": -0.48}, "mean_basin_volumes_Å3": {"Sr": 20.5, "Ag": 24.8, "Zn": 20.9, "In": 27.9}}, "structure": {"cell": {"a": 4.567, "c": 11.177}, "sites": [["Sr", "2g", 0, 0.5, 0.2489], ["Ag", "1a", 0, 0, 0], ["Zn", "1c", 0.5, 0.5, 0.5], ["Zn", "1d", 0, 0, 0.5], ["Zn", "2g", 0, 0.5, 0.8721], ["In", "1b", 0.5, 0.5, 0], ["In", "2g", 0, 0.5, 0.6333]], "relaxed_in": "r²SCAN", "starting_structure": "a calculated one from the Alexandria database"}, "ground_state": {"method": "r²SCAN", "program": "our DFT code", "energy_above_hull_meV_per_atom": 74, "magnetic_order": "none"}, "run_times": {"this_property": ["Our DFT code, r²SCAN single point with Bader charges (10 atoms, 384 k-points): 82 s on 4 vCPUs (Intel Xeon)."]}}